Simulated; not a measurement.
{"formula": "Pd4Pt3Cu", "space_group": "C2/m", "property": "relaxed structure and formation energy", "method": {"name": "r²SCAN", "program": "dft", "known_error": "On alloys and other crystals with few anions or none in our tests, it missed measured formation enthalpies by 0.05 eV per atom and volumes by 1.5% on average. Its competing phases and elements may have used any of our builds. Put on one zero, their energies agreed within 0.13 meV per atom in nine of ten, but about one magnetic run in fifty ended in another state."}, "notes": ["A learned potential took the relaxation's first steps, and DFT finished it. No distortion of lower symmetry was looked for, except any that an order of spins or orbitals brings, so the crystal may be unstable against one.", "The values with spin–orbit coupling rest on a further run, with no atom moved and the spins started along c. All the others leave it out.", "The hull is built from a list of measured and predicted phases of these elements, in the same method. Most of those were relaxed by a learned potential and then loosely by DFT, which in a few left the potential's cell as it was.", "In our tests the cohesive energies of 22 transition metals missed by 0.4 eV per atom on average, and a compound carries its elements' errors in proportion.", "The states at the Fermi level are averaged over about 0.1 eV.", "A label such as Pd1 counts that element's sites, in the structure's order.", "The formation energy is relative to fcc Pd (ferromagnetic in r²SCAN, unlike the real metal; the moments lower that metal by about 10 meV per Pd atom), fcc Pt and fcc Cu.", "Our list of phases has no other structure of this formula, so none was compared."], "caution": "Some of these results are doubtful; see the notes after them.", "values": {"formation_energy_eV_per_atom": -0.046, "energy_above_hull_meV_per_atom": 29, "cohesive_energy_eV_per_atom": 4.71, "band_gap_eV": 0.0, "states_at_fermi_level_per_eV_per_atom": 1.36, "unenhanced_sommerfeld_coefficient_mJ_per_K2_per_mol_of_atoms": 3.2, "density_g_per_cm3": 15.18, "volume_Å3_per_atom": 14.69, "magnetic_order": "ferromagnetic", "kind_of_order_is_decided_in_this_method": false, "net_moment_μB_per_formula_unit": 2.16, "formation_energy_with_spin_orbit_eV_per_atom": -0.054, "band_gap_with_spin_orbit_eV": 0.0, "dimensions_of_bonding": 3, "is_polar": false, "nearest_neighbours_Å": {"Pd–Cu": 2.7, "Pd–Pt": 2.7}, "neighbours": {"Pd1": "1 Cu at 2.70 Å, 7 Pt at 2.73 to 2.81 Å and 4 Pd (2 at 2.74 and 2 at 2.80 Å) [cuboctahedron]", "Pd2": "5 Pt at 2.70 to 2.79 Å, 4 Pd (2 at 2.71 and 2 at 2.74 Å) and 3 Cu (2 at 2.73 and 1 at 2.75 Å) [cuboctahedron]", "Pt1": "8 Pd (2 at 2.76, 4 at 2.77 and 2 at 2.79 Å) and 4 Pt at 2.76 Å [cuboctahedron]", "Pt2": "8 Pd at 2.70 to 2.81 Å, 2 Cu at 2.73 Å and 2 Pt at 2.76 Å [cuboctahedron]", "Cu": "8 Pd (2 at 2.70, 4 at 2.73 and 2 at 2.75 Å) and 4 Pt at 2.73 Å [cuboctahedron]"}, "shortest_distances_of_other_pairs_Å": {"Cu–Cu": 3.88}, "lowest_mixture_of_other_formulas": [{"formula": "Pd5Pt2Cu", "space_group": "Immm", "share_of_atoms": 0.6, "formation_energy_eV_per_atom": -0.067, "structure_is_by_analogy": true}, {"formula": "Pt3Cu", "space_group": "Cmmm", "share_of_atoms": 0.2, "formation_energy_eV_per_atom": -0.141, "structure_is_from": "Alexandria"}, {"formula": "Pd5Pt3", "space_group": "R-3m", "share_of_atoms": 0.2, "formation_energy_eV_per_atom": -0.035, "structure_is_from": "Alexandria"}], "energy_above_that_mixture_meV_per_atom": 29}, "structure": {"cell": {"a": 8.706, "b": 3.88, "c": 7.785, "beta": 116.62}, "sites": [["Pd", "4i", 0.246, 0, 0.8686], ["Pd", "4i", 0.2532, 0, 0.3802], ["Pt", "2a", 0, 0, 0], ["Pt", "4i", 0.4996, 0, 0.7474], ["Cu", "2c", 0, 0, 0.5]], "relaxed_in": "r²SCAN", "before_relaxation": {"source": "a calculated one from the Alexandria database", "space_group": "C2/m", "cell": {"a": 8.769, "b": 3.943, "c": 7.856, "beta": 116.91}, "sites": [["Pd", "4i", 0.2465, 0, 0.8692], ["Pd", "4i", 0.2529, 0, 0.3795], ["Pt", "2a", 0, 0, 0], ["Pt", "4i", 0.4999, 0, 0.7478], ["Cu", "2c", 0, 0, 0.5]]}}, "notes_on_the_results": {"notes": ["The magnetic order is undecided, since the lowest states are too close to rank with confidence. DFT often gives a metal weak moments that the real one lacks, so this one's may not be real.", "Its states at the Fermi level have no value with spin–orbit coupling, since the ground state and the further runs with it and without it don't all have the same net moment, which may or may not be the coupling's doing.", "The moments vanish in a run with spin–orbit coupling, so the magnetic order that is given may exist only without it."]}, "run_times": {"relaxation_and_ground_state": ["The learned potential PET-MAD, first guess at the structure, which DFT may not use (8 atoms): 16 s on 4 vCPUs (AMD EPYC).", "r²SCAN single point, 11 runs (8 atoms): from 13 s (288 k-points, light settings) to 50 s (288 k-points, spin-polarised, light settings) on 4 vCPUs (AMD EPYC), summing to 5.0 min.", "r²SCAN single point, 2 runs (8 atoms, 810 k-points): 10 s and 21 s (spin-polarised) on 16 vCPUs (AMD EPYC).", "r²SCAN relaxation, 2 runs (8 atoms): 17 s (810 k-points, 6 steps) and 24 s (375 k-points, spin-polarised, 5 steps) on 16 vCPUs (AMD EPYC).", "r²SCAN single point with band energies (8 atoms, 810 k-points, bands at 514 k-points, spin-polarised): 43 s on 16 vCPUs (AMD EPYC).", "r²SCAN single point with density of states (8 atoms, 192 k-points, 1,536-point k-mesh for the density of states, spin-polarised): 17 s on 16 vCPUs (AMD EPYC).", "r²SCAN+SOC single point with density of states, 2 runs (8 atoms, 192 k-points, 1,536-point k-mesh for the density of states): 68 to 72 s each on 16 vCPUs (AMD EPYC).", "r²SCAN+SOC single point with density of states (8 atoms, 192 k-points, 1,536-point k-mesh for the density of states): 6.7 min on 32 vCPUs (AMD EPYC).", "Together these used 5.1 vCPU-hours."]}}